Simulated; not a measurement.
{"formula": "C12H8F6O3", "space_group": "P-1", "property": "refractive index and optical absorption", "method": {"name": "r²SCAN+rVV10 by independent particles, moved to HSE06's gap, without excitons, local fields, phonons or spin–orbit coupling", "program": "dft", "known_error": "In our tests on three crystals of molecules or rare-gas atoms the refractive index was 6 to 9% too high, partly because their relaxed cells are denser than the measured ones."}, "notes": ["Local fields, which are strong in a molecule or a molecular ion, would lower the index most along its bonds, and can halve the birefringence, though they hardly changed a carbonate's.", "The onsets rest on HSE06's gap, which is too narrow in such crystals, and leave out excitons, which lower a real edge and so take back much of that error, or reverse it. In our two tests, that gap lay 0.3 and 0.4 eV above the measured edge of absorption.", "Coordinates of k are in the reciprocal axes of the conventional cell.", "The remaining notes are on the crystal's structure and ground state.", "In a crystal of molecules, the gap in r²SCAN+rVV10 was typically 35 to 45% narrower than by G₀W₀ in our tests."], "structure": {"cell": {"a": 4.736, "b": 9.384, "c": 13.342, "alpha": 75.05, "beta": 83.05, "gamma": 77.61}, "sites": [["C", "2i", 0.0115, 0.4985, 0.3283], ["C", "2i", 0.0199, 0.4454, 0.2387], ["C", "2i", 0.0566, 0.918, 0.7808], ["C", "2i", 0.1506, 0.6107, 0.3343], ["C", "2i", 0.1579, 0.6681, 0.7334], ["C", "2i", 0.1808, 0.5078, 0.1494], ["C", "2i", 0.2266, 0.7559, 0.8035], ["C", "2i", 0.2534, 0.6735, 0.6323], ["C", "2i", 0.3094, 0.6721, 0.2453], ["C", "2i", 0.324, 0.6203, 0.1546], ["C", "2i", 0.3906, 0.1978, 0.9349], ["C", "2i", 0.4286, 0.7704, 0.5546], ["H", "2i", 0.1375, 0.6482, 0.405], ["H", "2i", 0.1922, 0.4727, 0.0776], ["H", "2i", 0.2311, 0.2313, 0.8766], ["H", "2i", 0.2902, 0.695, 0.9532], ["H", "2i", 0.2812, 0.169, 1.0117], ["H", "2i", 0.422, 0.76, 0.2474], ["H", "2i", 0.4551, 0.765, 0.7903], ["H", "2i", 0.4457, 0.8971, 0.08], ["O", "2i", 0.1542, 0.5753, 0.5926], ["O", "2i", 0.1541, 0.6859, 0.9068], ["O", "2i", 0.4772, 0.679, 0.0649], ["F", "2i", 0.1201, 0.9967, 0.685], ["F", "2i", 0.117, 0.9899, 0.8489], ["F", "2i", 0.2331, 0.0754, 0.2084], ["F", "2i", 0.2601, 0.8873, 0.4943], ["F", "2i", 0.4038, 0.3067, 0.5101], ["F", "2i", 0.3984, 0.1743, 0.3988]], "relaxed_in": "r²SCAN+rVV10", "starting_structure": "a measured one from the Crystallography Open Database"}, "values": {"refractive_index_at_long_wavelengths": 1.67, "electronic_permittivity": 2.8, "refractive_index_at_589_nm": 1.71, "refractive_index_at_589_nm_by_polarisation": {"at 46° from a": 1.48, "at 26° from c": 1.75, "at 48° from a": 1.88}, "birefringence_at_long_wavelengths": 0.346, "birefringence_at_589_nm": 0.4, "abbe_number": 21, "onset_of_direct_absorption_at_1_per_μm_eV": 4.2, "onset_above_band_gap_eV": 0.0, "onset_of_direct_absorption_at_10_per_μm_eV": 4.21, "direct_absorption_at_589_nm_per_μm": 0, "efficiency_of_an_ideal_solar_cell_0.5_μm_thick_by_direct_absorption_percent": 0.0}, "ground_state": {"method": "r²SCAN+rVV10", "program": "dft", "energy_above_hull_meV_per_atom": 282, "magnetic_order": "none"}, "notes_on_the_results": {"notes": ["Every transition is moved up by 0.79 eV, which makes the least direct gap 4.20 eV, as in HSE06. That is also its band gap.", "The transition across r²SCAN+rVV10's least direct gap, at the zone-boundary point k = (0.5, 0.5, 0), is weak: its Kane energy 2|p|²/m is 0.96 eV, as a mean over polarisations. That is summed over the 2 transitions within about 0.03 eV of the lowest. The first transition at that point whose mean Kane energy is 1 eV or more lies 0.40 eV higher. But absorption is strong just above that gap, so the transition across the least direct gap doesn't describe the edge.", "Some polarisation reaches 1 per μm at 4.20 eV, and at 4.55 eV all of them do, a spread of 0.35 eV. The first polarisation lies at 40° from a and the last at 29° from a, 60° apart.", "Up to 11 eV, the mean ε₂, smoothed by 0.1 eV, has 5 peaks, of which the lowest in energy and the most prominent are 3.8 at 4.9 eV, 1.5 at 5.8 eV, 2.5 at 6.3 eV and 1.8 at 7.8 eV.", "The remaining notes are on the crystal's structure and ground state.", "Its volume ends 6% smaller than in the measured structure from which it began. The calculation leaves out thermal and zero-point expansion."]}, "run_times": {"this_property": ["HSE06 single point with band energies (58 atoms, 12 k-points, bands at 4 k-points): 30 s on 16 vCPUs (AMD EPYC).", "r²SCAN+rVV10 single point with independent-particle optics (58 atoms, 30 k-points, 253 bands, k·p interpolation between the k-points): 79 s on 16 vCPUs (Intel Xeon).", "r²SCAN+rVV10 single point with independent-particle optics (58 atoms, 30 k-points, 1 k-point for the optics, 81 empty bands): 23 s on 16 vCPUs (AMD EPYC).", "Together these used 35 vCPU-minutes."]}}